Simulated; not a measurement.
{"formula": "Bi2CoO6", "space_group": "P321", "property": "electric field gradients and quadrupole couplings", "method": {"name": "r²SCAN+U (U = 2.3 eV on Co)", "program": "dft", "known_error": "In our tests on 74 crystals, none a known magnet or with a U, 83 quadrupole couplings lay typically 10% from the measured ones, but small ones can be far off, and in four salts with nearly degenerate d orbitals Fe's Mössbauer splittings were mostly 1.6 to 3 times too large."}, "notes": ["The gradients are for atoms at rest. Vzz is the tensor's principal value of largest size. A coupling is the size of eQVzz/h, for the isotope's tabulated quadrupole moment Q (Stone, IAEA, INDC(NDS)-0833, 2021, and for Bi arXiv:2503.19488). A site's number counts its element's sites in the structure's order. The gradients are calculated with harder PAW data than usual, which can change the gradients at elements other than Bi by about a tenth.", "Spin–orbit coupling is left out, which can move the gradients at and beside Bi. In our tests it moved some heavy elements' by next to nothing, and Bi's in Bi₂Se₃ by over half."], "caution": "The crystal's structure or ground state is in some doubt; see the notes after the results.", "values": {"sites": {"Bi1": {"Vzz_1e21_V_per_m2": -9.03, "asymmetry": 0.79, "Vzz_axis": "at 49° to its shortest bond (to O)", "isotope": "209Bi", "quadrupole_coupling_size_MHz": 92.2, "highest_NQR_line_MHz": 14.6}, "Bi2": {"Vzz_1e21_V_per_m2": -8.57, "asymmetry": 0.43, "Vzz_axis": "at 52° to its shortest bond (to O)", "isotope": "209Bi", "quadrupole_coupling_size_MHz": 87.5, "highest_NQR_line_MHz": 14.4}, "Co1": {"Vzz_1e21_V_per_m2": -0.32, "asymmetry": 0.0, "isotope": "59Co", "quadrupole_coupling_size_MHz": 3.25, "highest_NQR_line_MHz": 0.695}, "Co2": {"Vzz_1e21_V_per_m2": -2.23, "asymmetry": 0.0, "isotope": "59Co", "quadrupole_coupling_size_MHz": 22.7, "highest_NQR_line_MHz": 4.86}, "O1": {"Vzz_1e21_V_per_m2": -12.3, "asymmetry": 0.63, "isotope": "17O", "quadrupole_coupling_size_MHz": 7.63, "highest_NQR_line_MHz": 2.15}, "O2": {"Vzz_1e21_V_per_m2": -12.7, "asymmetry": 0.42, "isotope": "17O", "quadrupole_coupling_size_MHz": 7.87, "highest_NQR_line_MHz": 2.29}, "O3": {"Vzz_1e21_V_per_m2": -12.7, "asymmetry": 0.41, "isotope": "17O", "quadrupole_coupling_size_MHz": 7.86, "highest_NQR_line_MHz": 2.28}}}, "structure": {"cell": {"a": 8.824, "c": 4.921}, "sites": [["Bi", "3e", 0.3731, 0, 0], ["Bi", "3f", 0.7072, 0, 0.5], ["Co", "1a", 0, 0, 0], ["Co", "2d", "1/3", "2/3", 0.4937], ["O", "6g", 0.0863, 0.2018, 0.2187], ["O", "6g", 0.1329, 0.5973, 0.2754], ["O", "6g", 0.2268, 0.4612, 0.7127]], "relaxed_in": "r²SCAN+U (U = 2.3 eV on Co)", "starting_structure": "a calculated one from the Materials Project"}, "ground_state": {"method": "r²SCAN+U", "program": "dft", "energy_above_hull_meV_per_atom": 44, "magnetic_order": "none"}, "notes_on_the_results": {"notes": ["By Löwdin's projections, Bi1's p orbital along the axis of Vzz holds 0.54 electrons, and the two across it 0.51 each on average; Bi2's p orbital along the axis of Vzz holds 0.56 electrons, and the two across it 0.55 each on average. These counts move charge from anions to cations, so they compare only between sites with like neighbours, and to about 0.03 electron. In our tests an imbalance of under 0.2 electron followed the gradient poorly.", "At Co1, Co2, O1, O2 and O3, a coarser mesh of k-points may change the gradient by up to a quarter, or by 0.04 × 10²¹ V/m² where it is small.", "The remaining notes are on the crystal's structure and ground state.", "The crystal comes out as a metal with its U, which suits insulators: a U favours moments, and an order of charges or orbitals that would open a gap can be missed."]}, "run_times": {"this_property": ["r²SCAN+U single point with electric field gradients, 2 runs (27 atoms, 800 eV cutoff): 64 s (243 k-points) and 1.7 min (360 k-points) on 16 vCPUs (AMD EPYC).", "r²SCAN+U single point (27 atoms, 288 k-points): 45 s on 16 vCPUs (AMD EPYC).", "Together these used 56 vCPU-minutes."]}}